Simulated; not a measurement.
{"step": "SiI2CH3* → CH3* + SiI2*", "face": "NbSi₂(10-12)", "about": "Part of a network of reactions for the thermal atomic layer deposition of NbSi2 on itself. The slab was cut from the crystal at rev-vdW-DF2's lattice (a = 4.810, c = 6.607 Å), and is 7.6 Å thick, with its lowest 52% of atoms held and Si outermost. In rev-vdW-DF2 it had the lowest surface energy, by only 1 to 3%, of 24 endings of 6 low-index faces that aren't polar, each in its smallest cell, at chemical potentials midway between those of the film's equilibria with its two neighbouring solids. In rev-vdW-DF2's tests of this slab with Cl, CO and an adatom, a finer k-mesh than the energies' moved an energy of adsorption by up to 0.006 eV (0.5%), a wider cell (where the site was the same) by 0.01 eV (1.0%), and more held layers by 0.03 eV (2.5%), where the percentages are of those energies' mean size.", "method": "Plane-wave PAW DFT in our DFT code. rev-vdW-DF2 made the structures and vibrations, from starts that learned potentials proposed, and r²SCAN+rVV10, optB88-vdW and RPBE are single points on those structures. optB88-vdW is close kin to rev-vdW-DF2, so their agreement shows little, and RPBE has no dispersion, so it binds large fragments too weakly. A star marks what is adsorbed. Each fragment is alone in its cell on a clean face, where a film that grows is crowded and rough. Energies are electronic, with no zero-point energy unless they say so. The slab is Nb27Si60, with its lowest 45 atoms held, in a cell of 1.53 nm² by 25 Å, with a dipole correction. Its k-mesh is 2×2 shifted for structures and 3×3 shifted for energies, which are extrapolated from a Gaussian smearing of 0.2 eV. Each energy had a search for lower electronic states. rev-vdW-DF2's also tested for a magnet, and the other methods have spin only where it found one. Wavenumbers are with the slab held still, so by the reduced mass the stretch of a bond to one of its atoms is too low, by up to about half where that atom is much the lighter. Reactants and products are each at their lowest found, and apart, from runs that aren't among those timed here. Atoms count as bonded within 1.22 times the sum of their covalent radii plus 0.1 Å, and hollows of different stacking aren't told apart.", "search": "The learned potential PET-MAD began 18 scans and 40 guesses with the bonds half made, and refined the lowest, which it also tried at 24 other places. Another learned potential climbed from 32 copies of the lowest tops. DFT tried 1 of the lowest paths, and a lower one may exist. Moves between sites and conformers are taken to be faster than the step. One calculator jumped between all these structures, which is the likely cause of any warning on its trajectory's energy.", "known_errors": ["Against 15 barriers of small molecules on Ru, Rh, Ir and NiAl, derived from measurements (three are those of functionals that match molecular beams, one of them RPBE), the mean absolute error was 0.41 eV (46% of the mean size) in rev-vdW-DF2, 0.50 (55%) in r²SCAN+rVV10, 0.35 (39%) in optB88-vdW and 0.16 (18%) in RPBE. On average rev-vdW-DF2 put the 7 from the gas 0.56 eV (77%) too low, the 5 splittings on the surface 0.29 eV (31%) too low and the 3 recombinations 0.28 eV (22%) too high. In rev-vdW-DF2, 29 differences between them of over 0.2 eV (0.87 on average) were 58% off, and 86% had the right sign. So rev-vdW-DF2 missed our pass mark (0.2 eV and 25%, with differences under 50% off and 85% right in sign). RPBE met it. Trends between faces are barely tested. No measured case had a halogen, a precursor or a large ligand, or was on Mo or a silicide.", "A random 162 steps were searched again on PET-MAD alone, about three times as hard and from another seed. In rev-vdW-DF2 its top was over 0.1 eV lower (about 14% of a typical barrier) in 24, and that much higher in 11. Only 10 of the lower ones were converged saddles that lead to the products, and those were at most 0.5 eV lower.", "As a test of the program alone, VASP made r²SCAN+rVV10 single points on the same structures for 1099 steps of smaller fragments without spin. Its barriers differed from our DFT code's by a mean 0.004 eV (0.6% of their mean size), and by at most 0.03."], "outcome": "The top is a saddle that was converged on DFT's forces, with a negative curvature along its mode. DFT relaxations from its two sides gave the structures before and after it. Those could stop at 0.05 eV/Å, so either may be a shelf and no true minimum.", "top_above_the_reactants_eV": {"rev-vdW-DF2": 1.12, "r²SCAN+rVV10": 1.15, "optB88-vdW": 1.17, "RPBE": 1.12, "range": "0.05 eV, 4% of their mean size (0.05 eV without RPBE)"}, "reaction_energy_eV": {"rev-vdW-DF2": -0.08, "r²SCAN+rVV10": -0.36, "optB88-vdW": 0.03, "RPBE": -0.01, "range": "0.39 eV, 325% of their mean size (0.39 eV without RPBE)", "signs": "too near zero to tell"}, "rates": {"about": "By transition-state theory, at kT/h over the highest in free energy of the top and the two sides, with no tunnelling, diffusion or count of equivalent paths. Where two fragments meet, a constant is per site, and is to be multiplied by both coverages. The adsorbate's atoms vibrate harmonically on a rigid slab, with imaginary modes and those under 50 cm⁻¹ raised to that, which understates the entropy of what is loosely bound.", "°C": [200, 300, 400], "forward": {"rev-vdW-DF2_zero_point_change_to_the_top_eV": -0.04, "rev-vdW-DF2_prefactor_over_the_top_at_300_°C_per_s": "1.8e+12", "log10_rate_constant_per_s": {"rev-vdW-DF2": [0.6, 2.7, 4.1], "r²SCAN+rVV10": [0.4, 2.5, 4.0], "optB88-vdW": [0.1, 2.2, 3.8], "RPBE": [0.7, 2.8, 4.2], "range": [0.6, 0.6, 0.4], "range_without_RPBE": [0.5, 0.5, 0.3]}}, "backward": {"rev-vdW-DF2_zero_point_change_to_the_top_eV": -0.01, "rev-vdW-DF2_prefactor_over_the_top_at_300_°C_per_s": "5.5e+12", "log10_rate_constant_per_s": {"rev-vdW-DF2": [0.0, 2.2, 3.8], "r²SCAN+rVV10": [-3.2, -0.4, 1.5], "optB88-vdW": [0.6, 2.8, 4.3], "RPBE": [0.9, 3.0, 4.5], "range": [4.1, 3.4, 3.0], "range_without_RPBE": [3.8, 3.2, 2.8]}}}, "in_rev-vdW-DF2": {"apart": {"SiI2CH3*": "Si to 1 Nb; I to 1 Nb", "CH3*": "C to 1 Nb and 1 Si; H to 1 Nb", "SiI2*": "I to 1 Nb; Si to 1 Nb and 3 Si"}, "along_the_path": {"before": {"eV_against_the_top_on_the_structures_mesh": -1.09, "parting_C1–Si5_Å": 1.89, "bonded": "Si to 1 Nb; I to 1 Nb and 1 Si"}, "top": {"eV_against_the_top_on_the_structures_mesh": 0.0, "parting_C1–Si5_Å": 2.27, "bonded": "C to 1 Si; Si to 1 Nb and 1 Si; I to 1 Nb and 1 Si"}, "after": {"eV_against_the_top_on_the_structures_mesh": -1.14, "parting_C1–Si5_Å": 4.01, "bonded": "C to 1 Nb and 1 Si; H to 1 Nb; Si to 1 Nb and 1 Si; I to 1 Nb"}}, "at_the_top": {"bonds_to_the_slab_Å": {"C1–Si(s)": [2.16], "Si5–Si(s)": [2.51], "Si5–Nb(s)": [2.52], "I7–Si(s)": [3.1], "I7–Nb(s)": [3.1]}, "own_bonds_Å": {"C1–H2": 1.1, "C1–H3": 1.1, "C1–H4": 1.11, "C1–Si5": 2.27, "Si5–I6": 2.52, "Si5–I7": 2.62}, "bader_charge_e": -0.58, "bader_charges_e": {"C1": -0.68, "H2": 0.04, "H3": 0.05, "H4": 0.05, "Si5": 0.75, "I6": -0.43, "I7": -0.37}, "work_function_eV": {"clean": 4.98, "with_it": 4.73}, "d_band_centre_of_the_bonded_atoms_when_clean_eV": 0.62, "largest_move_of_a_slab_atom_Å": 0.17, "wavenumbers_cm-1": "266i 21 35 50 61 70 102 156 210 260 268 336 386 606 707 1197 1363 1372 2885 2943 3015", "structure_Å": "C1 0.00 0.00 2.18; H2 1.06 -0.30 2.24; H3 -0.10 1.10 2.14; H4 -0.46 -0.26 3.15; Si5 -1.43 -1.68 1.63; I6 -1.27 -2.96 3.80; I7 -3.36 0.06 1.93; Si(s) -0.26 -0.13 0.04; Nb(s) -1.25 -2.52 -0.74; Nb(s) -2.65 0.40 -1.08; Si(s) -5.18 -0.71 -0.46"}}, "doubts": ["Some of these results are doubtful; see the notes after them."], "notes_on_the_results": {"doubts": ["SiI2* moves distant atoms of the slab by up to 0.8 Å, so its energy may include a change of the face itself."]}, "run_times": ["a search for a fragment's poses with the learned potential PET-MAD (94 atoms): 357 s on 16 vCPUs (AMD EPYC).", "a search for a step's saddles with the learned potential PET-MAD (94 atoms): 2,425 s on 16 vCPUs (AMD EPYC).", "rev-vdW-DF2 search for a saddle and its ends in our DFT code, with the learned potential PET-MAD choosing the steps (94 atoms): 761 s on 16 vCPUs (AMD EPYC).", "rev-vdW-DF2 relaxation of a slab in our DFT code (87 atoms): 33 s on 16 vCPUs (AMD EPYC).", "rev-vdW-DF2 single point on a slab in our DFT code, with a search for lower electronic states, 3 runs (87 to 94 atoms): 16 to 231 s each on 16 vCPUs (AMD EPYC).", "r²SCAN+rVV10 single point on a slab in our DFT code, with a search for lower electronic states, 2 runs (87 to 94 atoms): 89 to 827 s each on 16 vCPUs (AMD EPYC, Intel Xeon).", "optB88-vdW single point on a slab in our DFT code, with a search for lower electronic states, 2 runs (87 to 94 atoms): 48 to 68 s each on 16 vCPUs (AMD EPYC, Intel Xeon).", "RPBE single point on a slab in our DFT code, with a search for lower electronic states, 2 runs (87 to 94 atoms): 24 to 61 s each on 16 vCPUs (AMD EPYC, Intel Xeon).", "searches for saddles and their ends with a learned potential, and not DFT (94 atoms): 8 s on one shared H100.", "rev-vdW-DF2 force constants of an adsorbate by finite differences in our DFT code, 2 runs (94 atoms): 847 to 1,078 s each on 16 vCPUs (Intel Xeon)."]}